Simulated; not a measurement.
{"formula": "CaAlTeO6", "space_group": "P-31c", "property": "Bader charges", "method": {"name": "r²SCAN, with Bader's analysis of the density", "program": "our DFT code", "known_error": "In our tests on over 100 crystals, our DFT code's and VASP's mean charges of an element differed by 0.01 e in the median, and by about 0.3 e at most, in perchlorates, where our DFT code's match a calculation with all the electrons."}, "notes": ["A Bader charge is not an oxidation state: in a salt it's usually smaller, and in an alloy it also counts how the atoms share the space.", "Our own script averages the atoms' charges, and gives any maximum of the density on a bond between two like atoms of a non-metal or metalloid to those atoms.", "Electrons between the atoms, as in an electride, count as an atom's unless the density has a maximum there.", "The values leave out spin–orbit coupling.", "The remaining notes are on the crystal's structure and ground state.", "Without a U, r²SCAN can turn an insulating oxide or halide with moments into a metal.", "r²SCAN can give a metal moments that are too large, or that the real one lacks, and can choose the wrong order."], "structure": {"cell": {"a": 5.073, "c": 9.941}, "sites": [["Ca", "2b", 0, 0, 0], ["Al", "2c", "1/3", "2/3", 0.25], ["Te", "2d", "2/3", "1/3", 0.25], ["O", "12i", 0.002, 0.369, 0.1454]], "relaxed_in": "r²SCAN", "starting_structure": "a calculated one from the Alexandria database"}, "values": {"mean_charges_e": {"Ca": 1.67, "Al": 2.59, "Te": 3.44, "O": -1.28}, "mean_basin_volumes_Å3": {"Ca": 12.0, "Al": 3.2, "Te": 8.5, "O": 14.5}}, "ground_state": {"method": "r²SCAN", "program": "our DFT code", "energy_above_hull_meV_per_atom": 138, "magnetic_order": "ferromagnetic"}, "run_times": {"this_property": ["Our DFT code, r²SCAN single point with Bader charges (18 atoms, 500 k-points, spin-polarised): 30 s on 16 vCPUs (AMD EPYC)."]}}